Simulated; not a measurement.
{"property": "how strain changes a hop's barrier", "host": "4H-SiC", "formula": "SiC", "defect": "an interstitial Au", "symbol": "Au_i", "method": "Plane-wave PAW DFT, in a supercell of 160 sites with one k-point away from Γ, Gaussian smearing of 0.01 eV and no symmetry, at 0 K and without vibrations, dispersion or spin–orbit coupling. The starts are the lowest form and the highest saddle of the lowest path for long-range travel that a search with elastic bands had found in r²SCAN, without strain and with an older build. r²SCAN relaxed the atoms to 0.005 eV/Å without strain, and to 0.01 at each strain of the series. The saddle, to twice those forces, came from a minimum-mode search that tested its curvature and order once but not its ends, and was mostly followed by relaxations across that mode and our own Newton steps along it. HSE06 and PBEsol each moved the atoms again, without strain. Each method has its own lattice and elastic constants, and its cutoff's middle is 450 eV in r²SCAN, 390 eV in HSE06 and 390 eV in PBEsol. Each relaxed cell was searched for lower electronic states. A strained one starts from the unstrained structure and magnetic order, so another form may come lower under strain. Dipoles come from the stress less the perfect supercell's, averaged over the defect's own symmetry. Charged formation energies have Kumagai and Oba's correction, with r²SCAN's static permittivity and its slope in the strain. Their dipoles take the band edge's own slope, in place of the program's estimated offset. A barrier is a plain difference of energies.", "known_error": "This kind missed its check against measurements. The main methods missed five measured migration volumes, all small, by 93% of their mean size on average. Only one was in a host with a gap, germanium, where r²SCAN has the right sign but over twice the size. No saddle's anisotropy was checked. A migration volume can depend on the supercell's size, mostly in oxides and Ge. In r²SCAN a larger supercell changed 13 of 77 migration volumes by over 10% and 0.5 Å³, with a median of 19% among those. Ten of them were among the 32 in oxides, and two among the five in Ge.", "definitions": "Strain and stress are positive in tension. The conventional cell's a lies along x and its b in the plane of x and y, and tensors are listed as xx, yy, zz, yz, xz and xy. The elastic dipole is minus the formation energy's slope in the strain, with the atoms' chemical potentials fixed. The relaxation volume is that energy's slope in the pressure, where 1 Å³ is 6.24 meV/GPa. It's the crystal's change of volume at a fixed number of sites. An atom's listed neighbours are only its nearest, and may leave out bonds that are over about a tenth longer. A charged defect's values depend on where its electrons go, and have the Fermi level tied to the valence band's top unless they name the conduction band. Where a strain splits either edge, dipoles and slopes take its mean. The barrier is the saddle's energy over the lowest form's, which needn't lie beside it, and leaves out the defect's formation. The migration dipole is the saddle's less the mean over the lowest form's orientations, and a positive migration volume means that pressure raises the barrier. Under biaxial strain the crystal is a film on the named plane with a free face, and under uniaxial stress a bar along the named direction with free sides, both by linear elasticity. Slopes are for the printed orientation under each equivalent plane or direction. The series takes at each sign the one that lowers the energy most, as if the defect could turn, and does so for the form and the saddle separately, so it gives the easiest copy of this hop, which needn't be enough for long-range travel. The barrier's slopes hold only while a strain splits the lowest form's orientations by less than kT.", "notes": ["The search for this path had a lower r²SCAN barrier in a larger supercell, so the barrier here, and any rate from it, probably depends on the cell's size.", "Another saddle on the path lay within 0.15 eV of this one, and could become the highest under strain.", "Another form lay within 0.15 eV of the lowest, and could fall below it under strain.", "This charge needn't be the stable one at a given Fermi level.", "Without strain, one such path runs only within one plane, or any equivalent one, and the search found none as low that spreads further."], "host_crystal": {"space_group": "P6_3mc", "a_b_c_Å": {"r²SCAN": [3.078, 3.078, 10.077], "HSE06": [3.073, 3.073, 10.056], "PBEsol": [3.078, 3.078, 10.075]}, "volume_per_atom_Å3": {"r²SCAN": 10.33, "HSE06": 10.28, "PBEsol": 10.33}, "bulk_modulus_GPa": {"r²SCAN": 227, "HSE06": 233, "PBEsol": 222}, "elastic_constants_in_r²SCAN_GPa": {"C11": 524, "C12": 108, "C13": 51, "C33": 573, "C44": 172, "C66": 208}, "band_gap_eV": {"r²SCAN": 2.61, "HSE06": 3.15, "PBEsol": 2.12}, "gap_under_pressure_meV_per_GPa": {"r²SCAN": 2.2, "HSE06": 2.4, "PBEsol": 1.1}}, "lowest_form": {"charge": 1, "net_spin_μB": 0, "structure_in_r²SCAN": {"point_group_within_0.1_Å": "m", "in_words": "One Au lies between the sites, with 2 C at 1.94 to 2.05 Å, 1 Si at 2.13 Å and 4 Si at 2.54 to 2.68 Å. One Si lies between the sites, with 3 C at 1.83 to 1.93 Å, 1 Au at 2.13 Å and 2 Si at 2.40 Å. A site of Si, which in the perfect crystal has 4 neighbours at a mean 1.89 Å, is empty, with 3 C at 2.10 to 2.24 Å and 1 C at 2.50 Å from its middle. The host's other largest moves are C by 0.61 Å and C by 0.36 Å.", "nearest_atoms_Å": ["Si 0.39 0.23 -1.00", "Au -0.51 -0.29 0.86", "C 0.17 2.01 -0.67", "C 1.82 -0.86 -0.67", "C 0.15 0.09 -2.91", "C 0.16 0.09 2.64", "C -1.69 -0.97 -0.67", "Si 1.85 -0.92 -2.52", "Si 0.13 2.06 -2.52", "Si -1.46 1.00 2.83", "Si 0.14 -1.76 2.83", "Si -1.48 -2.67 0.12", "Si -3.05 0.06 0.12"]}, "Bader_charges_and_volumes_in_r²SCAN": "Au -0.41 e and 17.3 Å³; Si +2.88 e and 4.0 Å³; the perfect host's C -2.89 e and 16.4 Å³; the perfect host's Si +2.89 e and 4.2 Å³", "elastic_dipole_eV": {"r²SCAN": [29.5, 24.3, 38.7, -1.9, -3.2, 4.5], "HSE06": [27.7, 23.3, 39.7, -1.8, -3.1, 3.8], "PBEsol": [26.8, 22.7, 37.3, -1.8, -3.0, 3.6]}, "relaxation_volume_Å3": {"r²SCAN": 21.8, "HSE06": 20.9, "PBEsol": 20.9}, "relaxation_volume_with_the_Fermi_level_at_the_conduction_band_Å3": {"r²SCAN": 22.2, "HSE06": 21.2, "PBEsol": 21.1}}, "saddle": {"charge": 1, "net_spin_μB": 0, "structure_in_r²SCAN": {"point_group_within_0.1_Å": "1", "in_words": "One Au lies between the sites, with 2 C at 2.00 to 2.03 Å, 3 Si at 2.17 to 2.36 Å, 1 C at 2.23 Å and 2 Si at 2.62 to 2.70 Å. One C has 3 Si at 1.75 to 1.92 Å and 1 Au at 2.00 Å, and lies 0.49 Å from a site of C, which in the perfect crystal has 4 neighbours at a mean 1.89 Å. The host's other largest moves are Si by 0.66 Å, C by 0.45 Å and Si by 0.40 Å.", "nearest_atoms_Å": ["C -0.52 0.69 0.51", "Au 0.52 -0.69 -0.51", "Si -2.05 1.50 0.78", "Si 1.17 1.47 0.85", "Si -0.87 -1.10 1.10", "C 1.53 -2.39 -0.08", "C 1.28 -0.41 -2.58", "Si -0.39 0.54 -2.20", "Si 1.31 -2.36 -1.97", "Si 2.84 -1.34 0.71"]}, "Bader_charges_and_volumes_in_r²SCAN": "Au -0.64 e and 16.7 Å³; C -2.29 e and 13.7 Å³", "elastic_dipole_eV": {"r²SCAN": [37.3, 30.3, 36.0, 4.3, -8.1, -7.3], "HSE06": [36.8, 30.4, 35.4, 4.3, -7.8, -7.5], "PBEsol": [35.4, 29.2, 34.0, 3.9, -7.0, -6.7]}, "relaxation_volume_Å3": {"r²SCAN": 24.4, "HSE06": 23.6, "PBEsol": 23.7}, "relaxation_volume_with_the_Fermi_level_at_the_conduction_band_Å3": {"r²SCAN": 24.8, "HSE06": 24.0, "PBEsol": 23.9}}, "hop": {"largest_moves_between_its_ends": "Au by (0.5, -0.9, 1.0) Å and Si by (0.2, -0.1, 1.1) Å", "barrier_eV": {"r²SCAN": 1.0, "HSE06": 0.97, "PBEsol": 0.91}, "migration_dipole_eV": {"r²SCAN": [10.5, 3.5, -2.7, 4.3, -8.1, -7.3], "HSE06": [11.3, 5.0, -4.3, 4.3, -7.8, -7.5], "PBEsol": [10.6, 4.4, -3.3, 3.9, -7.0, -6.7]}, "migration_volume_Å3": {"r²SCAN": 2.6, "HSE06": 2.7, "PBEsol": 2.8}, "slopes_of_the_barrier": {"meV_per_%_of_biaxial_strain": {"(0 0 1)": {"r²SCAN": -144, "HSE06": -172, "PBEsol": -157}}, "meV_per_%_of_strain_under_uniaxial_stress": {"[1 0 0]": {"r²SCAN": -100, "HSE06": -106, "PBEsol": -99}, "[1 1 0]": {"r²SCAN": 40, "HSE06": 30, "PBEsol": 28}, "[0 1 0]": {"r²SCAN": -113, "HSE06": -127, "PBEsol": -113}}}, "classical_rates_with_an_assumed_prefactor_of_1e13_per_s": {"at_400_°C": {"log10_of_hops_per_s": {"r²SCAN": 5.5, "HSE06": 5.7, "PBEsol": 6.2}, "factor_at_1_GPa_of_pressure": {"r²SCAN": 0.75, "HSE06": 0.75, "PBEsol": 0.74}, "range_of_the_methods_in_decades": 0.7}, "at_1000_°C": {"log10_of_hops_per_s": {"r²SCAN": 9.1, "HSE06": 9.1, "PBEsol": 9.4}, "factor_at_1_GPa_of_pressure": {"r²SCAN": 0.86, "HSE06": 0.86, "PBEsol": 0.85}, "range_of_the_methods_in_decades": 0.4}}}, "agreement_of_the_methods": "Each of the defect's volumes and slopes has 3 methods. Of the 9 that aren't close to zero, they agree on every sign, and their range is a median 6% of the largest size.", "series_in_r²SCAN": {"hydrostatic_pressure": {"volume_change_%": [-1.5, 0.0, 1.5], "pressure_GPa": [3.51, 0.0, -3.3], "lowest_form": {"mean_distance_from_Au_to_its_2_nearest_C_Å": [1.99, 1.995, 2.0]}, "saddle": {"mean_distance_from_Au_to_its_3_nearest_C_Å": [2.076, 2.085, 2.094]}, "barrier_eV": [1.057, 0.998, 0.946]}, "biaxial_strain_on_(0 0 1)": {"strain_%": [-2.0, -1.0, 0.0, 1.0, 2.0], "stress_GPa": [-13.58, -6.51, 0.0, 5.98, 11.45], "volume_change_per_unit_strain": 1.82, "lowest_form": {"mean_distance_from_Au_to_its_2_nearest_C_Å": [1.995, 1.994, 1.995, 1.997, 2.001]}, "saddle": {"mean_distance_from_Au_to_its_3_nearest_C_Å": [2.068, 2.076, 2.085, 2.094, 2.103]}, "barrier_eV": [1.491, 1.202, 0.998, 0.91, 0.892]}, "uniaxial_stress_along_[1 0 0]_unless_another_is_named": {"strain_%": [-1.0, 0.0, 1.0], "stress_GPa": [-5.12, 0.0, 4.86], "volume_change_per_unit_strain": 0.73, "lowest_form": {"direction": ["[0 1 0]", null, "[1 0 0]"], "mean_distance_from_Au_to_its_2_nearest_C_Å": [1.994, 1.995, 1.996]}, "saddle": {"direction": ["[1 1 0]", null, "[0 1 0]"], "mean_distance_from_Au_to_its_3_nearest_C_Å": [2.084, 2.085, 2.09]}, "barrier_eV": [1.02, 0.998, 0.937]}}, "run_times": ["r²SCAN relaxation and search for lower states of the perfect supercell, in the DFT code (160 atoms): 68 s on 8 vCPUs (AMD EPYC).", "r²SCAN relaxation and search for lower states, in the DFT code (161 atoms): 198 s on 8 vCPUs (Intel Xeon).", "r²SCAN relaxations and searches for lower states under strain of the perfect supercell, in the DFT code, 5 runs (160 atoms): 83 to 167 s each on 8 vCPUs (AMD EPYC).", "r²SCAN relaxations and searches for lower states under strain, in the DFT code (161 atoms): 1,224 s on 8 vCPUs (Intel Xeon).", "r²SCAN saddle search and search for lower states, in the DFT code (161 atoms): 470 s on 8 vCPUs (AMD EPYC).", "r²SCAN saddle searches and searches for lower states under strain, in the DFT code (161 atoms): 1,207 s on 8 vCPUs (AMD EPYC).", "HSE06 relaxation and search for lower states of the perfect supercell, in the DFT code (160 atoms): 23 s on one H100.", "HSE06 relaxation and search for lower states, in the DFT code (161 atoms): 21 s on one H200.", "HSE06 saddle search and search for lower states, in the DFT code (161 atoms): 20 s on one H200.", "PBEsol relaxation and search for lower states of the perfect supercell, in the DFT code (160 atoms): 33 s on 8 vCPUs (AMD EPYC).", "PBEsol relaxation and search for lower states, in the DFT code (161 atoms): 31 s on 8 vCPUs (AMD EPYC).", "PBEsol saddle search and search for lower states, in the DFT code (161 atoms): 71 s on 8 vCPUs (AMD EPYC)."]}